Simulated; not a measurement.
{"formula": "Zr3AlC", "space_group": "Cmcm", "property": "relaxed structure and formation energy", "method": {"name": "r²SCAN", "program": "dft", "known_error": "On alloys and other crystals with few anions or none in our tests, it missed measured formation enthalpies by 0.05 eV per atom and volumes by 1.5% on average. Its competing phases and elements may have used one too. Put on one zero, their energies agreed within 0.13 meV per atom in nine of ten, but about one magnetic run in fifty ended in another state."}, "notes": ["A learned potential took the relaxation's first steps, and DFT finished it. No distortion of lower symmetry was looked for, except any that an order of spins or orbitals brings, so the crystal may be unstable against one.", "The hull is built from a list of measured and predicted phases of these elements, in the same method. Most of those were relaxed by a learned potential and then loosely by DFT, which in a few left the potential's cell as it was.", "In our tests the cohesive energies of 22 transition metals missed by 0.4 eV per atom on average, and a compound carries its elements' errors in proportion.", "The states at the Fermi level are averaged over about 0.1 eV.", "A label such as Zr1 counts that element's sites, in the structure's order.", "The formation energy is relative to ω-Zr (lower in r²SCAN than its usual form), fcc Al and graphite."], "structure": {"cell": {"a": 3.409, "b": 11.671, "c": 9.15}, "sites": [["Zr", "4c", 0, 0.0439, 0.25], ["Zr", "8f", 0, 0.3722, 0.0419], ["Al", "4c", 0, 0.7491, 0.25], ["C", "4a", 0, 0, 0]], "relaxed_in": "r²SCAN", "before_relaxation": {"source": "a calculated one from the Alexandria database", "space_group": "Cmcm", "cell": {"a": 3.409, "b": 11.71, "c": 9.179}, "sites": [["Zr", "4c", 0, 0.0436, 0.25], ["Zr", "8f", 0, 0.3721, 0.0422], ["Al", "4c", 0, 0.7482, 0.25], ["C", "4a", 0, 0, 0]]}}, "values": {"formation_energy_eV_per_atom": -0.68, "energy_above_hull_meV_per_atom": 2, "cohesive_energy_eV_per_atom": 6.34, "band_gap_eV": 0.0, "states_at_fermi_level_per_eV_per_atom": 0.67, "unenhanced_sommerfeld_coefficient_mJ_per_K2_per_mol_of_atoms": 1.57, "density_g_per_cm3": 5.7, "volume_Å3_per_atom": 18.2, "magnetic_order": "none", "dimensions_of_bonding": 3, "is_polar": false, "nearest_neighbours_Å": {"Zr–C": 2.3, "Zr–Al": 2.93}, "neighbours": {"Zr1": "2 C at 2.34 Å (155° apart), 3 Al (2 at 2.94 and 1 at 3.44 Å) and 10 Zr (4 at 3.25, 4 at 3.32 and 2 at 3.41 Å)", "Zr2": "2 C at 2.30 Å (96° apart), 3 Al (2 at 2.93 and 1 at 3.02 Å) and 9 Zr at 3.08 to 3.41 Å", "Al": "9 Zr (8 at 2.93 to 3.02 and 1 at 3.44 Å) and 2 Al at 3.41 Å", "C": "6 Zr (4 at 2.30 and 2 at 2.34 Å) [CZr₆ octahedron, angles 84 to 96°]"}, "lowest_mixture_of_other_formulas": [{"formula": "Zr3C2", "space_group": "Fddd", "share_of_atoms": 0.5, "formation_energy_eV_per_atom": -0.885, "structure_is_from": "OQMD"}, {"formula": "Zr4Al3", "space_group": "P6/mmm", "share_of_atoms": 0.42, "formation_energy_eV_per_atom": -0.512, "structure_is_from": "the Materials Project"}, {"formula": "Zr3Al", "space_group": "Pm-3m", "share_of_atoms": 0.08, "formation_energy_eV_per_atom": -0.309, "structure_is_from": "the Materials Project"}], "energy_above_that_mixture_meV_per_atom": 2}, "notes_on_the_results": {"notes": ["Learned potentials relaxed some other structures of this formula and put them higher, and DFT didn't calculate them. The nearest is in space group Pm-3m, and is estimated to lie about 65 meV per atom higher.", "The relaxed crystal is itself among the listed phases, one from Alexandria.", "No lower state came from starting with parallel or opposed spins."]}, "run_times": {"relaxation_and_ground_state": ["The learned potential PET-MAD, first guess at the structure, which DFT may not use (10 atoms): 14 s on 4 vCPUs (AMD EPYC).", "r²SCAN single point, 11 runs: from 11 s (10 atoms, 160 k-points, light settings) to 45 s (20 atoms, 80 k-points, spin-polarised, light settings) on 4 vCPUs, summing to 4.1 min.", "r²SCAN relaxation (10 atoms, 192 k-points, 5 steps): 8 s on 16 vCPUs (AMD EPYC).", "r²SCAN single point with band energies (10 atoms, 288 k-points, bands at 242 k-points): 22 s on 4 vCPUs (Intel Xeon 6975P-C).", "Together these used 21 vCPU-minutes."]}}